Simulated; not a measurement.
{"formula": "Cs3KAs2O5", "space_group": "Cm", "property": "effective masses", "method": {"name": "r²SCAN without spin–orbit coupling or phonons, as the bare bands' conductivity masses, averaged over each edge's carriers at 300 K", "program": "The DFT code and BoltzTraP2 26.3.1", "known_error": "We have no test on bands as narrow as its holes', whose masses depend strongly on the functional, and whose real carriers often hop as small polarons, while in our tests the electrons' masses of 12 semiconductors were 8% off HSE06's."}, "notes": ["A carrier's mass is the harmonic mean over directions.", "The distance to the next band is the least at one k-point, among the states within 0.1 eV of the edge.", "A density-of-states mass gives the effective density of states at 300 K, and can lie under the conductivity mass where a band isn't parabolic.", "The remaining notes are on the crystal's structure and ground state.", "The gap in r²SCAN is typically 20 to 30% too narrow, by our tests."], "values": {"electron_mass_mₑ": 1.1, "electron_masses_by_direction_mₑ": {"at 11° from the normal to the bc plane": 0.63, "along b": 1.1, "at 11° from c": 5.1}, "electron_density_of_states_mass_mₑ": 1.4, "effective_density_of_conduction_states_at_300_K_per_cm3": 4e+19, "conduction_bottom_at": "Γ", "distance_to_the_next_conduction_band_eV": 0.48, "hole_mass_mₑ": 3.5, "hole_masses_by_direction_mₑ": {"at 2° from [10−1]": 2.4, "at 21° from [101]": 3.9, "along b": 5.9}, "hole_density_of_states_mass_mₑ": 3.0, "effective_density_of_valence_states_at_300_K_per_cm3": 1.3e+20, "valence_top_at": "Γ", "distance_to_the_next_valence_band_eV": 0.73}, "structure": {"cell": {"a": 10.761, "b": 6.5, "c": 7.704, "beta": 98.03}, "sites": [["Cs", "2a", 0, 0, 0], ["Cs", "2a", 0.3171, 0, 0.337], ["Cs", "2a", 0.6535, 0, 0.6591], ["K", "2a", 0.3338, 0, 0.837], ["As", "2a", 0.6921, 0, 0.1379], ["As", "2a", 0.9516, 0, 0.5079], ["O", "2a", 0.8, 0, 0.3491], ["O", "4b", 0.2434, 0.29, 0.0292], ["O", "4b", 0.4222, 0.2909, 0.6346]], "relaxed_in": "r²SCAN", "starting_structure": "a calculated one from the Open Quantum Materials Database"}, "ground_state": {"method": "r²SCAN", "program": "dft", "energy_above_hull_meV_per_atom": 57, "magnetic_order": "none"}, "run_times": {"this_property": ["r²SCAN single point with band energies (11 atoms, 36 k-points, bands at 57 k-points): 14 s on 4 vCPUs (AMD EPYC).", "r²SCAN single point with band energies, 4 runs (11 atoms, 36 k-points): from 11 s (bands at 286 k-points) to 36 s (bands at 320 k-points) on 16 vCPUs, summing to 93 s.", "BoltzTraP2, band interpolation and Boltzmann transport (11 atoms, 3 bands, 569 irreducible k-points): 4 s on 4 vCPUs (Intel Xeon).", "Together these used 26 vCPU-minutes."]}}